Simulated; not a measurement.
{"formula": "BaMn2PN", "space_group": "Cmcm", "property": "band gap and magnetic moments under pressure", "method": {"name": "r²SCAN, from cells of slightly less and more volume with the shape and atoms relaxed, at 0 K", "program": "dft", "known_error": "In our tests of r²SCAN on nine mostly stiff crystals without moments, the gap's dE/d ln V was on average 1.0 eV from the measured one and its dE/dP 7 meV per GPa, though a soft crystal's error per GPa can be many times that, and those tests say nothing of a magnet's slopes."}, "notes": ["The remaining notes are on the crystal's structure and ground state.", "r²SCAN can choose the wrong magnetic order, or give one to a crystal that really has none."], "caution": "Some of these results are doubtful; see the notes after them.", "structure": {"cell": {"a": 5.493, "b": 12.582, "c": 5.423}, "sites": [["Ba", "4c", 0, 0.2471, 0.25], ["Mn", "8e", 0.2676, 0, 0], ["P", "4c", 0, 0.8856, 0.25], ["N", "4c", 0, 0.5633, 0.25]], "relaxed_in": "r²SCAN", "starting_structure": "a calculated one from the Alexandria database"}, "values": {"gap_slope_with_pressure_meV_per_GPa": -29.9, "gap_slope_with_log_volume_eV": 1.68, "least_direct_gap_slope_with_log_volume_eV": 1.65, "log_moment_slope_with_log_volume": 0.46, "hydrostatic_bulk_modulus_GPa": 56.0}, "ground_state": {"method": "r²SCAN", "program": "dft", "energy_above_hull_meV_per_atom": 24, "band_gap_eV": 0.35, "magnetic_order": "antiferromagnetic"}, "notes_on_the_results": {"notes": ["With 1% less and more volume (steps of 0.01 in ln V), and the shape and atoms relaxed, in the same magnetic order, the pressure changes by +0.57 and −0.55 GPa, which is a bulk modulus of 56.0 GPa. Each 1% of volume changes a by 0.31%, b by 0.41% and c by 0.28%.", "The r²SCAN gap changes by −17 meV when squeezed and by +17 meV when stretched, so dE/d ln V is 1.68 eV and dE/dP is −29.9 meV per GPa.", "The least direct gap changes by −16 meV when squeezed and by +17 meV when stretched, so its dE/d ln V is 1.65 eV and its dE/dP is −29.4 meV per GPa.", "The integral of the spin density's size, which is 1.63 μB per atom, changes by −0.47% when squeezed and by +0.46% when stretched, so d ln m/d ln V is 0.46.", "In this method a strain lowers the structure's energy, so it is mechanically unstable, and these results are for it with its symmetry kept.", "The remaining notes are on the crystal's structure and ground state.", "Without a U, the gap in r²SCAN of a compound with moments on an open d shell can be several times too narrow."]}, "run_times": {"this_property": ["r²SCAN relaxation in a fixed cell, 6 runs (10 atoms, 200 k-points, spin-polarised): from 13 s to 46 s (both of those: 3 steps) on 16 vCPUs, summing to 3.2 min.", "r²SCAN single point with band energies, 3 runs (10 atoms, 200 k-points, bands at 49 k-points, spin-polarised): 8 to 18 s each on 16 vCPUs, summing to 35 s.", "Together these used 61 vCPU-minutes."]}}